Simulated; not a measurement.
{"formula": "LaZrGa3", "space_group": "Cmcm", "property": "optical response and colour of a metal", "method": {"name": "r²SCAN", "program": "dft", "known_error": "In our tests on 21 metals, its reflectance near 633 nm missed the measured one by 4 percentage points in the median, but by 19 to 28 in copper, TiN and AuAl₂, and in an earlier test by 38 in VN."}, "notes": ["The spectrum is that of independent particles, without local fields or spin–orbit coupling. The free electrons' damping isn't calculated, but taken as 0.1 eV. The transitions between bands are smeared by 0.1 eV, and their lifetimes, which would smooth peaks and dips, are left out.", "A reflectance is a flat surface's at normal incidence, and the colour is that of its mirror reflection in daylight. They and ε are means over polarisations. The film is free-standing and has that mean ε, and the sunlight is AM1.5G. The sphere is far smaller than the wavelength, and a value for a range is a mean over photon energy.", "r²SCAN misplaces the f levels of La, so the transitions from or to them are unreliable.", "The lowest plasmon is taken as the first energy at which ε₁ rises through zero with an ε₂ under 2, or under 5 if that zero is sharp. The strongest peak of energy loss can lie far higher. Over 8 eV ε₁ often grazes zero, so the plasmon can be many eV wide, and another zero could have counted. Its energy hasn't been tested against measurement."], "structure": {"cell": {"a": 4.217, "b": 25.294, "c": 4.108}, "sites": [["La", "4c", 0, 0.0771, 0.25], ["Zr", "4c", 0, 0.7943, 0.25], ["Ga", "4c", 0, 0.3738, 0.25], ["Ga", "4c", 0, 0.4747, 0.25], ["Ga", "4c", 0, 0.6846, 0.25]], "relaxed_in": "r²SCAN", "starting_structure": "a calculated one from the Alexandria database"}, "values": {"unscreened_plasma_energy_of_free_electrons_eV": 2.89, "least_unscreened_plasma_energy_over_polarisations_eV": 1.62, "polarisation_of_plasmon_and_onset": "along c", "lowest_plasmon_eV": 13.78, "interband_onset_eV": null, "reflectance_percent": {"450 nm": 48, "550 nm": 47, "633 nm": 50, "650 nm": 50}, "permittivity_at_633_nm": {"ε1": 4.1, "ε2": 18}, "interband_ε2": {"0.5 eV": 31, "0.75 eV": 27, "1 eV": 24, "1.25 eV": 22, "1.5 eV": 22, "2 eV": 18, "3 eV": 13, "5 eV": 11}, "colour_CIELAB": {"L*": 74, "a*": 3, "b*": 0, "C*": 3}, "sunlight_absorbed_by_an_opaque_piece_percent": 49, "daylight_through_a_10_nm_film_percent": 27, "width_of_hyperbolic_range_eV": 0.0, "absorption_of_a_small_sphere_in_water_um2_per_um3": {"400 to 700 nm": 14, "700 to 1350 nm": 5.3}, "mean_interband_ε2_from_800_to_2500_nm": 25}, "ground_state": {"method": "r²SCAN", "program": "dft", "energy_above_hull_meV_per_atom": 89, "magnetic_order": "none"}, "notes_on_the_results": {"notes": ["The free electrons' plasma energy is 2.89 eV (2.8 along a, 1.6 along b and 3.8 along c). The plasmon is given for light polarised along c, where the crystal conducts best. That polarisation's ε₁ first rises through zero at 0.84 eV, but with an ε₂ of 21 that is too damped to count as a plasmon. The lowest zero that is sharp, or has little loss, is the plasmon at 13.78 eV.", "For light polarised along c, the ε₂ of the transitions between bands is already over 1 at 0.3 eV, the lowest energy that is looked at, so no onset is given. A clear window, in which it stays under 1 just above the plasmon, is looked for only where the plasmon lies under 5 eV.", "At 633 nm, depending on the polarisation, it reflects 48% along a, 52% along b and 48% along c, a contrast of 3 points by the unrounded values.", "The absorption of a small sphere of it in water has no strong, clear peak between 0.5 and 5 eV, but rises to 43 μm² per μm³ by 5 eV. The sphere's plasmon needs ε₁ near −3.5 and a small ε₂.", "From 3.54 eV to 4.75 eV, ε₁ is negative for one polarisation and positive for another, and that is the widest of several such stretches. But to count as hyperbolic it has to be larger in size than ε₂ in both, and no such range is 0.05 eV wide. Within that stretch it comes nearest at 3.88 eV, where ε is 1.8 + 8.6i along a, −2.0 + 10i along b and 1.8 + 13i along c."]}, "run_times": {"this_property": ["r²SCAN single point with independent-particle optics (10 atoms, 288 k-points, 144-point k-mesh for the optics, 161 bands, k·p interpolation between the k-points): 2.5 min on 4 vCPUs (AMD EPYC)."]}}